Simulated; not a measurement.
{"molecule": "Ti(NMe2)(OH)2", "what": "The cross section and rate for the ionisation of (dimethylamido)dihydroxotitanium by electrons, with its polarisability, in the gas", "formula": "C2H8NO2Ti", "ligands": {"NMe2": "dimethylamido", "OH": "hydroxo"}, "about": "Each species is calculated as one molecule in vacuum, in its lowest form found. Molecules are chosen to fill series, and some have never been made.", "series": ["The ions of M(NMe2)(OH)2, in the gas", "The ions of Ti(OH)2X, in the gas", "The ions of Ti(NMe2)X2, in the gas", "The ions of Ti(NMe2)ₙ(OH)2, in the gas", "The ions of Ti(NMe2)₃₋ₙ(OH)ₙ, in the gas", "The ions of Ti(NMe2)(OH)ₙ, in the gas"], "method": {"structure": "The lowest form found of the neutral, a doublet, from starts that the learned potential OrbMol-v2 proposed. It was relaxed in ωB97X-D3(BJ), in PySCF.", "cross_section": "The binary-encounter-Bethe (BEB) model of Kim and Rudd (Phys. Rev. A 50, 3954), a formula with no fitted constant, on the binding and kinetic energies of Hartree–Fock orbitals from PySCF 2.15.1. Those are in def2-TZVP. The level with the largest share (89%) of the orbital that ωB97X-D3(BJ)'s ion lacks is moved to ωB97M-V's vertical ionisation energy, as is any that lies above that, and the others keep Hartree–Fock's energies, which are often too deep. The rates depend strongly on those levels, so they're rougher than the peak. It's the total over all the ions that a collision gives, but leaves out excitation followed by autoionisation. Orbitals of like energies are listed together. Atoms beyond Ne have that basis uncontracted, and SBKJC core potentials, after Huo and Kim (Chem. Phys. Lett. 319, 576). Ionisation from those cores is left out.", "on_G₀W₀'s_levels": "The same sum, on ωB97X-D3(BJ)'s orbitals in that basis, with their binding energies from PySCF's G₀W₀ (density-fitted, by analytic continuation), and with no level moved. Each estimates a band of the photoelectron spectrum, without spin–orbit coupling, though beyond about 20 eV a real band often breaks up into satellites. Levels that DFT puts deeper than 40 eV only keep DFT's energies, and are marked so. A level's make-up is Löwdin's, in the free atoms' orbitals. Each spin has levels of its own, which only roughly stand for the ion's multiplets.", "dipole_and_polarisability": "ωB97M-V without its VV10 term, in PySCF, with all electrons in x2c-TZVPPall and diffuse functions. The polarisability is the electronic part alone, from the dipole in small static fields."}, "checks_against_measurements": ["On 1 measured peak cross section of a transition metal's compound, BEB on Hartree–Fock's levels is off by 0.30 Å² (2.0%), but that is too few to judge. BEB on G₀W₀'s levels is off by 9.7%.", "The rates, and the cross sections away from the peak, aren't checked.", "On 23 measured first photoelectron bands of transition metals' compounds (mostly closed shells), G₀W₀ is off by a mean of 0.25 eV (2.6%) and at most 0.7 eV, which passes the limit of 5% that was set beforehand. Their deeper levels aren't checked.", "On 16 measured polarisabilities (of hydrides, halides, three metallocenes and OsO4), ωB97M-V is off by a mean of 0.31 Å³ (3.6%), which passes the limit of 6% that was set beforehand, as do its trends. It had no case like this one, so this counts as unchecked."], "vertical_ionisation_energy_eV": {"ωB97M-V": 6.86, "PBE0-D3(BJ)": 6.72, "r²SCAN-D4": 6.47, "B2GP-PLYP-D3(BJ)": 6.47, "CCSD(T)": 6.58}, "Hartree–Fock_orbitals_[binding_eV,kinetic_eV,electrons]": [[9.0, 40.2, 1], [9.2, 41.0, 1], [10.6, 84.5, 1, "moved to the ionisation energy"], [12.0, 46.8, 1], [12.1, 54.6, 1], [13.2, 55.4, 5], [13.5, 56.3, 3], [13.6, 38.9, 2], [14.3, 27.3, 2], [15.9, 34.1, 2], [16.4, 26.0, 2], [16.7, 30.9, 2], [17.6, 58.3, 2], [18.6, 54.1, 2], [22.1, 40.4, 2], [25.4, 36.8, 2], [31.5, 47.5, 2], [34.6, 74.9, 4], [48.1, 66.4, 1], [49.7, 64.6, 2], [51.3, 65.4, 3], [79.5, 37.2, 1], [81.3, 37.3, 1], [305.8, 436.0, 4], [422.1, 601.9, 2], [558.5, 794.4, 4]], "BEB_cross_section_Å²": {"8 eV": 0.088, "10 eV": 0.366, "12 eV": 0.792, "15 eV": 1.96, "20 eV": 4.93, "30 eV": 9.53, "50 eV": 13.6, "70 eV": 14.8, "100 eV": 14.8, "200 eV": 12.2, "500 eV": 7.43, "1000 eV": 4.57}, "its_peak": {"eV": 83, "Å²": 14.9}, "BEB_rate_coefficient_for_Maxwellian_electrons_m³_per_s": {"kT = 2 eV": {"value": 5.1e-16, "with_the_methods'_highest_and_lowest_ionisation_energies": [5.1e-16, 5.9e-16]}, "kT = 3 eV": {"value": 3.2e-15, "with_the_methods'_highest_and_lowest_ionisation_energies": [3.2e-15, 3.5e-15]}, "kT = 5 eV": {"value": 1.9e-14, "with_the_methods'_highest_and_lowest_ionisation_energies": [1.9e-14, 2e-14]}, "kT = 10 eV": {"value": 9.7e-14, "with_the_methods'_highest_and_lowest_ionisation_energies": [9.7e-14, 9.9e-14]}}, "on_G₀W₀'s_levels": {"G₀W₀_levels_[binding_eV,kinetic_eV,electrons,make-up]": [[7.0, 84.9, 1, "76% Ti 3d"], [8.5, 44.1, 2, "64% N 2p"], [10.9, 53.0, 2, "36% O 2p, 32% N 2p"], [11.6, 59.4, 4, "90% O 2p"], [11.9, 56.5, 4, "72% O 2p"], [12.9, 34.8, 2, "52% C 2p, 31% H 1s"], [13.7, 28.0, 2, "59% C 2p, 38% H 1s"], [15.0, 35.5, 2, "47% C 2p, 28% N 2p"], [15.3, 26.5, 2, "52% C 2p, 26% H 1s"], [15.5, 32.0, 2, "47% C 2p, 23% H 1s"], [16.0, 61.4, 2, "71% O 2p"], [16.8, 55.2, 2, "66% O 2p"], [19.7, 41.6, 2, "32% H 1s, 22% C 2p"], [22.7, 38.1, 2, "48% C 2s, 31% H 1s"], [27.0, 48.2, 2, "42% N 2s, 27% C 2s"], [29.7, 75.6, 4, "74% O 2s"], [42.3, 65.6, 1, "100% Ti 3p", "DFT's"], [43.6, 64.5, 4, "97% Ti 3p", "DFT's"], [44.2, 64.3, 1, "96% Ti 3p", "DFT's"], [68.7, 36.8, 2, "97% Ti 3s", "DFT's"], [279.9, 435.5, 4, "99% C 1s", "DFT's"], [391.4, 601.4, 2, "100% N 1s", "DFT's"], [522.2, 793.8, 4, "100% O 1s", "DFT's"]], "BEB_cross_section_Å²": {"8 eV": 0.0756, "10 eV": 0.477, "12 eV": 1.08, "15 eV": 2.87, "20 eV": 6.49, "30 eV": 11.6, "50 eV": 16.0, "70 eV": 17.1, "100 eV": 16.9, "200 eV": 13.8, "500 eV": 8.34, "1000 eV": 5.11}, "its_peak": {"eV": 80, "Å²": 17.2}, "BEB_rate_coefficient_for_Maxwellian_electrons_m³_per_s": {"kT = 2 eV": 6.8e-16, "kT = 3 eV": 4.4e-15, "kT = 5 eV": 2.5e-14, "kT = 10 eV": 1.2e-13}, "agreement": "Its first level, at 6.97 eV, is 2% above ωB97M-V's vertical ionisation energy. Its peak is 15% above that on Hartree–Fock's levels, and its rate at kT = 3 eV is 36% above theirs."}, "in_ωB97M-V": {"dipole_moment_D": 0.89, "mean_polarisability_Å³": 12.3}, "atoms_in_ωB97X-D3(BJ)_Å": "Ti 0.000 0.000 0.000; C -0.393 0.016 2.925; N -0.691 -0.613 1.651; C -1.573 -1.759 1.774; H -1.313 0.380 3.421; H 0.278 0.876 2.779; H 0.103 -0.691 3.619; H -1.129 -2.545 2.415; H -1.769 -2.199 0.784; H -2.546 -1.475 2.219; O -0.513 -0.934 -1.473; H -0.554 -1.137 -2.407; O 1.093 1.450 0.085; H 1.669 2.128 -0.265", "run_times": ["ωB97X-D3(BJ) relaxations of a neutral species, with its vibrations, and its single points in four functionals and with spin–orbit coupling, and its ions at that structure, its Hartree–Fock orbitals and its dipole in small fields, in PySCF (14 atoms): 1,290 s on 8 vCPUs (AMD EPYC).", "ωB97X-D3(BJ) single points of a neutral and its cation, with the neutral's Hartree–Fock orbitals and G0W0 levels, in PySCF (14 atoms): 255 s on 4 vCPUs (Intel Xeon)."]}